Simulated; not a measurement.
{"formula": "Sc4Pt", "space_group": "I4/m", "property": "relaxed structure and formation energy", "method": {"name": "r²SCAN", "program": "dft", "known_error": "On alloys and other crystals with few anions or none in our tests, it missed measured formation enthalpies by 0.05 eV per atom and volumes by 1.5% on average. Its competing phases and elements may have used any of our builds. Put on one zero, their energies agreed within 0.13 meV per atom in nine of ten, but about one magnetic run in fifty ended in another state."}, "notes": ["A learned potential took the relaxation's first steps, and DFT finished it. No distortion of lower symmetry was looked for, except any that an order of spins or orbitals brings, so the crystal may be unstable against one.", "The values with spin–orbit coupling rest on a further run, with no atom moved and the spins started along c. All the others leave it out.", "The hull is built from a list of measured and predicted phases of these elements, in the same method. Most of those were relaxed by a learned potential and then loosely by DFT, which in a few left the potential's cell as it was.", "In our tests the cohesive energies of 22 transition metals missed by 0.4 eV per atom on average, and a compound carries its elements' errors in proportion.", "The states at the Fermi level are averaged over about 0.1 eV.", "The formation energy is relative to hcp Sc (ferromagnetic in r²SCAN, unlike the real metal; the moments lower that metal by about 40 meV per Sc atom) and fcc Pt.", "Our list of phases has no other structure of this formula, so none was compared."], "caution": "Some of these results are doubtful; see the notes after them.", "structure": {"cell": {"a": 8.059, "c": 3.377}, "sites": [["Sc", "8h", 0.2332, 0.4208, 0], ["Pt", "2a", 0, 0, 0]], "relaxed_in": "r²SCAN", "before_relaxation": {"source": "a calculated one from the Alexandria database", "space_group": "I4/m", "cell": {"a": 7.985, "c": 3.417}, "sites": [["Sc", "8h", 0.2316, 0.4163, 0], ["Pt", "2a", 0, 0, 0]]}}, "values": {"formation_energy_eV_per_atom": -0.551, "energy_above_hull_meV_per_atom": 77, "cohesive_energy_eV_per_atom": 4.91, "band_gap_eV": 0.0, "states_at_fermi_level_per_eV_per_atom": 0.53, "unenhanced_sommerfeld_coefficient_mJ_per_K2_per_mol_of_atoms": 1.24, "density_g_per_cm3": 5.68, "volume_Å3_per_atom": 21.93, "magnetic_order": "antiferromagnetic", "kind_of_order_is_decided_in_this_method": true, "net_moment_μB_per_formula_unit": 0.0, "formation_energy_with_spin_orbit_eV_per_atom": -0.545, "band_gap_with_spin_orbit_eV": 0.0, "states_at_fermi_level_with_spin_orbit_per_eV_per_atom": 0.53, "dimensions_of_bonding": 3, "is_polar": false, "nearest_neighbours_Å": {"Sc–Pt": 2.81}, "neighbours": {"Sc": "2 Pt at 2.81 Å (74° apart) and 10 Sc at 3.17 to 3.38 Å", "Pt": "8 Sc at 2.81 Å [cube]"}, "shortest_distances_of_other_pairs_Å": {"Pt–Pt": 3.38}, "lowest_mixture_of_other_formulas": [{"formula": "Sc2Pt", "space_group": "Pnma", "share_of_atoms": 0.6, "formation_energy_eV_per_atom": -1.047, "structure_is_from": "the Materials Project"}, {"formula": "Sc", "share_of_atoms": 0.4}], "energy_above_that_mixture_meV_per_atom": 77}, "notes_on_the_results": {"notes": ["DFT often gives a metal weak moments that the real one lacks, so this one's may not be real."]}, "run_times": {"relaxation_and_ground_state": ["The learned potential PET-MAD, first guess at the structure, which DFT may not use (5 atoms): 15 s on 4 vCPUs (AMD EPYC).", "r²SCAN single point, 9 runs (5 atoms): from 8 s (375 k-points, light settings) to 54 s (375 k-points, spin-polarised, light settings) on 4 vCPUs (AMD EPYC), summing to 2.6 min.", "r²SCAN single point, 5 runs (spin-polarised): from 9 s (10 atoms, 324 k-points, light settings) to 35 s (10 atoms, 648 k-points) on 16 vCPUs (AMD EPYC), summing to 91 s.", "r²SCAN relaxation (5 atoms, 375 k-points, 5 steps): 15 s on 4 vCPUs (AMD EPYC).", "r²SCAN relaxation, 2 runs (spin-polarised): 16 s (5 atoms, 375 k-points, 4 steps) and 21 s (10 atoms, 192 k-points, 5 steps) on 16 vCPUs (AMD EPYC).", "r²SCAN single point with band energies (10 atoms, 648 k-points, bands at 136 k-points, spin-polarised): 38 s on 16 vCPUs (AMD EPYC).", "r²SCAN single point with density of states (10 atoms, 108 k-points, 864-point k-mesh for the density of states, spin-polarised): 17 s on 16 vCPUs (AMD EPYC).", "r²SCAN+SOC single point with density of states (10 atoms, 108 k-points, 864-point k-mesh for the density of states): 57 s on 16 vCPUs (AMD EPYC).", "Together these used 77 vCPU-minutes."]}}